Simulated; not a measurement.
{"formula": "Ba3CaSn2O6", "space_group": "P-3m1", "property": "band gap under pressure", "method": {"name": "r²SCAN, from cells of slightly less and more volume with the shape and atoms relaxed, at 0 K", "program": "dft", "known_error": "In our tests of r²SCAN on nine mostly stiff crystals without moments, the gap's dE/d ln V was on average 1.0 eV from the measured one and its dE/dP 7 meV per GPa, though a soft crystal's error per GPa can be many times that."}, "notes": ["The slopes leave out spin–orbit coupling, which can change them.", "The remaining notes are on the crystal's structure and ground state.", "The gap in r²SCAN is typically 20 to 30% too narrow, by our tests."], "caution": "Some of these results are doubtful; see the notes after them.", "structure": {"cell": {"a": 6.116, "c": 7.067}, "sites": [["Ba", "1a", 0, 0, 0], ["Ba", "2d", "1/3", "2/3", 0.3766], ["Ca", "1b", 0, 0, 0.5], ["Sn", "2d", "1/3", "2/3", 0.8531], ["O", "6i", 0.1731, 0.8269, 0.6963]], "relaxed_in": "r²SCAN", "starting_structure": "a calculated one from the Alexandria database"}, "values": {"gap_slope_with_pressure_meV_per_GPa": -3.7, "gap_slope_with_log_volume_eV": 0.25, "least_direct_gap_slope_with_log_volume_eV": 0.59, "hydrostatic_bulk_modulus_GPa": 67.2}, "ground_state": {"method": "r²SCAN", "program": "dft", "energy_above_hull_meV_per_atom": 0, "band_gap_eV": 2.16, "band_gap_with_spin_orbit_eV": 2.16, "magnetic_order": "none"}, "notes_on_the_results": {"notes": ["With 2% less and more volume (steps of 0.02 in ln V), and the shape and atoms relaxed, the pressure changes by +1.41 and −1.28 GPa, which is a bulk modulus of 67.2 GPa. Each 1% of volume changes a by 0.34% and c by 0.32%.", "The r²SCAN gap changes by −6 meV when squeezed and by +4 meV when stretched, so dE/d ln V is 0.25 eV and dE/dP is −3.7 meV per GPa.", "The least direct gap changes by −13 meV when squeezed and by +11 meV when stretched, so its dE/d ln V is 0.59 eV and its dE/dP is −8.8 meV per GPa.", "A slope of under 1 eV in the volume is within the method's error, so even its sign is unsure."]}, "run_times": {"this_property": ["r²SCAN relaxation in a fixed cell, 5 runs (12 atoms, 180 k-points): from 7 s (1 step) to 14 s (4 steps) on 16 vCPUs (AMD EPYC), summing to 52 s.", "r²SCAN single point with band energies, 3 runs (12 atoms, 4×4×4 k-mesh, bands at 36 k-points): 12 to 15 s each on 4 vCPUs (AMD EPYC), summing to 40 s.", "Together these used 17 vCPU-minutes."]}}